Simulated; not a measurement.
{"formula": "NbV2Co9", "space_group": "P4/mmm", "property": "optical response and colour of a metal", "method": {"name": "r²SCAN", "program": "dft", "known_error": "In our tests on 21 metals, its reflectance near 633 nm missed the measured one by 4 percentage points in the median, but by 19 to 28 in copper, TiN and AuAl₂, and in an earlier test by 38 in VN."}, "notes": ["The spectrum is that of independent particles, without local fields or spin–orbit coupling. The free electrons' damping isn't calculated, but taken as 0.1 eV. The transitions between bands are smeared by 0.1 eV, and their lifetimes, which would smooth peaks and dips, are left out.", "A reflectance is a flat surface's at normal incidence, and the colour is that of its mirror reflection in daylight. They and ε are means over polarisations. The film is free-standing and has that mean ε, and the sunlight is AM1.5G. The sphere is far smaller than the wavelength, and a value for a range is a mean over photon energy.", "These are the figures of the magnetic order that is given, and can change much with that order. The plasma energy and colour can be far off if the moments are false.", "The lowest plasmon is taken as the first energy at which ε₁ rises through zero with an ε₂ under 2, or under 5 if that zero is sharp. The strongest peak of energy loss can lie far higher. Over 8 eV ε₁ often grazes zero, so the plasmon can be many eV wide, and another zero could have counted. Its energy hasn't been tested against measurement.", "The remaining notes are on the crystal's structure and ground state.", "r²SCAN puts the magnetic metals Cr, Fe and Co too low in energy beside many of their compounds, so one that has been made can seem unstable, most of all where that element is among its competing phases.", "r²SCAN can give a metal moments that are too large, or that the real one lacks, and can choose the wrong order."], "values": {"unscreened_plasma_energy_of_free_electrons_eV": 3.68, "least_unscreened_plasma_energy_over_polarisations_eV": 2.78, "polarisation_of_plasmon_and_onset": "across c", "lowest_plasmon_eV": 11.68, "interband_onset_eV": null, "reflectance_percent": {"450 nm": 67, "550 nm": 65, "633 nm": 67, "650 nm": 67}, "permittivity_at_633_nm": {"ε1": 0.49, "ε2": 50}, "interband_ε2": {"0.5 eV": 43, "0.75 eV": 39, "1 eV": 39, "1.25 eV": 47, "1.5 eV": 55, "2 eV": 49, "3 eV": 30, "5 eV": 6.7}, "colour_CIELAB": {"L*": 85, "a*": 2, "b*": 0, "C*": 2}, "sunlight_absorbed_by_an_opaque_piece_percent": 35, "daylight_through_a_10_nm_film_percent": 9, "width_of_hyperbolic_range_eV": 0.0, "absorption_of_a_small_sphere_in_water_um2_per_um3": {"400 to 700 nm": 6.9, "700 to 1350 nm": 2.2}, "mean_interband_ε2_from_800_to_2500_nm": 44}, "structure": {"cell": {"a": 3.575, "c": 10.522}, "sites": [["Nb", "1a", 0, 0, 0], ["V", "2g", 0, 0, 0.334], ["Co", "1c", 0.5, 0.5, 0], ["Co", "2e", 0, 0.5, 0.5], ["Co", "2h", 0.5, 0.5, 0.3381], ["Co", "4i", 0, 0.5, 0.1763]], "relaxed_in": "r²SCAN", "starting_structure": "a calculated one from the Alexandria database"}, "ground_state": {"method": "r²SCAN", "program": "dft", "energy_above_hull_meV_per_atom": 48, "magnetic_order": "ferrimagnetic"}, "notes_on_the_results": {"notes": ["The free electrons' plasma energy is 3.68 eV (4.1 across c and 2.8 along c). The plasmon is given for light polarised across c, where the crystal conducts best. That polarisation's ε₁ first rises through zero at 0.57 eV, but with an ε₂ of 50 that is too damped to count as a plasmon. The lowest zero that is sharp, or has little loss, is the plasmon at 11.68 eV.", "Up to 8 eV, the mean ε₂ of the transitions between bands has a local peak of 55 at 1.6 eV. For light polarised across c, the ε₂ of the transitions between bands is already over 1 at 0.3 eV, the lowest energy that is looked at, so no onset is given. A clear window, in which it stays under 1 just above the plasmon, is looked for only where the plasmon lies under 5 eV.", "The absorption of a small sphere of it in water has no strong, clear peak between 0.5 and 5 eV, but rises to 61 μm² per μm³ by 5 eV. The sphere's plasmon needs ε₁ near −3.5 and a small ε₂."]}, "run_times": {"this_property": ["r²SCAN single point with independent-particle optics (12 atoms, 726 k-points, 363-point k-mesh for the optics, 204 bands, k·p interpolation between the k-points, spin-polarised): 1.8 min on 16 vCPUs (AMD EPYC)."]}}